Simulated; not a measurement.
{"property": "the formation energy and dipole of a step, from a vicinal face", "crystal": "bcc W", "terrace": "(110)", "step": "the step along [001]", "vicinal_face": "(210)", "PBEsol_sizes_ang": {"terraces' width": 6.7, "step's period": 3.16, "step's height": 2.23}, "series": ["The step along [001] on W(110), by the terraces' width", "The step along [001] between (110) terraces, on the (210) faces of bcc crystals, by the crystal"], "method": "Plane-wave PAW DFT in VASP 6.6.1, in r²SCAN+rVV10, PBEsol, RPBE and LDA, with the dataset W_sv (made for PBE), a cutoff of 400 eV and 0.3 eV of first-order Methfessel–Paxton smearing, from which the energies are extrapolated to none. In rVV10, b is 11.95. PBEsol relaxed the atoms, keeping their symmetry, until no force passed 0.004 eV/Å, with rough real-space projectors and 32 k-points in the whole zone. Each method's energy is a single point on that structure, stretched to the method's own bulk lattice, on 176 k-points in PBEsol and as dense a mesh in the others. Each slab's energy includes a small correction for the truncation of its Ewald sum. The runs have no spin. There is no spin–orbit, zero-point or thermal term. No reconstruction was tried, though some real faces and edges have one.", "definitions": "A vicinal face is a regular staircase of terraces and steps, each one layer high. The step's energy is the face's energy less that of its terraces, for each period or length of step, so it includes the steps' interaction at this spacing. The terraces' part is read from a straight line through the energies of relaxed flat slabs of 4 to 12 layers, whose single points have 1505 k-points, at as many W atoms for the area projected on the terrace. That fit, and the mean that gives the terrace's work function, weight the thicker slabs more. The dipole is the fall in the work function from the flat terrace's, times the face's area for each period of step and the vacuum's permittivity, and is positive with its positive end outward. Each slab was cut from the bulk crystal with a centre of inversion, so that its two faces are alike, and no atom is held. Lengths are in Å, and atoms are listed from the outermost in. Neighbours are those within 3.28 Å as cut. An atom's move and the mean change in its distances to them are from the slab as cut. Its d centre is the mean energy of its filled d states, relative to the Fermi level.", "known_errors": "This method missed our check against 13 measured step energies, some of which are free energies at high temperature. r²SCAN+rVV10's median error was 17% (PBEsol 11%, LDA 14%, RPBE 41%), within our mark of 20%, but only 61% of clearly different pairs came in the right order, where we asked for 80%. Its eight values on Cu, Ag, Pt and Pb were all within 20%, and two on TiN(100) within 31%. On Nb(110) it was five times the measured value, whose surface probably held oxygen. Its dipoles were 28% under the measured one on Cu(111), and 76% under on Pt(111). In PBEsol tests, steps' energies on Cu(111), Cu(100), Ru(0001), Mo(110) and Ir(111) stayed within ±1.5% in slabs 16 to 24 Å thick. Al's were up to 17% higher at 18 Å than at 24 Å with a denser k-mesh and wider smearing, and their dipoles were up to 3.5 times as large, or of the other sign. From 24 to 36 Å, four of Al's then stayed within ±3%, though their dipoles still moved by 10 to 28%. One on Ir(110) varied by ±9% from 18 to 30 Å, one on Pb(100) by ±10% from 18 to 24 Å, and one on Pb(111) by ±13% from 18 to 36 Å. On wide terraces of Cu and Ag, a k-mesh 1.7 times as dense each way moved them by 1 to 3%. Relaxing in each method moved those on Cu, Ru, Mo and TiN(100) by at most 0.5%. None of 13 steps found a lower structure when shaken in a cell twice as long.", "step_energy_meV_per_period": {"r²SCAN+rVV10": 1028, "PBEsol": 954, "RPBE": 871, "LDA": 953}, "step_energy_meV_per_ang": {"r²SCAN+rVV10": 324.4, "PBEsol": 302.4, "RPBE": 272.5, "LDA": 303.4}, "agreement": "The methods agree on its sign, and their range is 16% of their mean.", "changes_in_PBEsol's_energy_per_period_in_numerical_checks": {"a slab about 13 Å thick in place of 18": "-6 meV (1%)", "a k-mesh about 1.25 times as coarse each way": "+0 meV (0%)", "the two flat slabs of the nearest thicknesses in place of the line through all": "-2 meV (0%)"}, "trial_with_spin": "In r²SCAN+rVV10, on the relaxation's k-mesh and begun with 1 μB on each transition-metal atom, the thinner slab kept no moment over 0.05 μB.", "vicinal_face's_surface_energy_J_per_m2": {"r²SCAN+rVV10": 4.401, "PBEsol": 4.077, "RPBE": 3.552, "LDA": 4.137}, "vicinal_face's_work_function_eV": {"r²SCAN+rVV10": 4.4, "PBEsol": 4.39, "RPBE": 4.15, "LDA": 4.59}, "step_dipole_debye_per_period": {"r²SCAN+rVV10": 0.337, "PBEsol": 0.298, "RPBE": 0.309, "LDA": 0.276}, "change_in_PBEsol's_dipole_on_the_thinner_slab": "+0.006 debye (2%)", "in_PBEsol": {"missing_neighbours_per_period_beyond_the_terraces'": 2.0, "estimate_from_the_terrace's_energy_and_square_roots_of_neighbour_counts_meV_per_period": 856, "fall_in_the_step's_energy_by_relaxation_meV_per_period": 233, "slab": {"face": "(210)", "atoms": {"W": 24}, "thickness_in_the_terrace's_layers": 8.0, "cell_ang": [[3.156, 0.0, 0.0], [0.0, 7.058, 0.0], [0.0, 0.0, 28.2]], "upper_face's_atoms_that_lack_neighbours": ["W at 0.79 3.11 22.02; 8 neighbours; moved by +0.00 -0.07 -0.20; bonds -3.0%; d centre -2.20 eV", "W at 2.37 1.10 21.45; 10 neighbours; moved by +0.00 +0.04 -0.06; bonds -1.6%; d centre -2.57 eV", "W at 0.79 6.04 20.81; 11 neighbours; moved by +0.00 +0.04 +0.00; bonds -0.2%; d centre -2.38 eV", "W at 2.37 3.89 20.12; 13 neighbours; moved by +0.00 +0.01 +0.02; bonds -0.6%; d centre -3.04 eV"]}}, "terrace's_surface_energy_J_per_m2": {"r²SCAN+rVV10": 3.865, "PBEsol": 3.574, "RPBE": 3.1, "LDA": 3.631}, "terrace's_work_function_eV": {"r²SCAN+rVV10": 4.97, "PBEsol": 4.9, "RPBE": 4.66, "LDA": 5.06}, "bulk_lattices_ang": {"r²SCAN+rVV10": {"a": 3.168}, "PBEsol": {"a": 3.156}, "RPBE": {"a": 3.198}, "LDA": {"a": 3.142}}, "run_times": ["r²SCAN+rVV10 fit of a bulk lattice, in VASP (1 atoms): 93 s on 16 vCPUs (AMD EPYC).", "PBEsol fit of a bulk lattice, in VASP (1 atoms): 35 s on 16 vCPUs (AMD EPYC).", "RPBE fit of a bulk lattice, in VASP (1 atoms): 32 s on 16 vCPUs (AMD EPYC).", "LDA fit of a bulk lattice, in VASP (1 atoms): 31 s on 16 vCPUs (AMD EPYC).", "PBEsol relaxation of a slab, in VASP, 11 runs (4 to 24 atoms): 113 to 1,343 s each on 16 vCPUs (AMD EPYC, Intel Xeon).", "r²SCAN+rVV10 single point of a slab, in VASP, 11 runs (4 to 24 atoms): 343 to 3,682 s each on 16 vCPUs (AMD EPYC, Intel Xeon).", "PBEsol single point of a slab, in VASP, 12 runs (4 to 24 atoms): 134 to 1,195 s each on 16 vCPUs (AMD EPYC, Intel Xeon).", "RPBE single point of a slab, in VASP, 10 runs (4 to 24 atoms): 177 to 1,375 s each on 16 vCPUs (AMD EPYC, Intel Xeon).", "LDA single point of a slab, in VASP, 10 runs (4 to 24 atoms): 132 to 1,572 s each on 16 vCPUs (AMD EPYC)."]}